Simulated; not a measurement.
{"property": "hyperfine couplings of a paramagnetic defect, as ESR and ENDOR would see them", "host": "α-quartz SiO₂", "formula": "SiO2", "defect": "P on a site of Si next to an interstitial H", "symbol": "P_Si–H_i", "charge": 1, "spin_S": "1/2", "method": "Every coupling is calculated by DFT, and not measured, in the plane-wave PAW program VASP 6.6.1 (a patched build), with the tensors as in Szász, Hornos, Marsman and Gali (Phys. Rev. B 88, 075202). Each is under its method's name: the screened hybrid HSE06; DD-PBE0, an unscreened hybrid with a share of 1/ε∞ = 0.417 of exact exchange (with ε∞ from r²SCAN in our DFT code); the meta-GGA r²SCAN; or the GGA PBEsol. With less exact exchange a trapped carrier tends to spread further. The cell has 144 sites, on r²SCAN's lattice from our DFT code, with the Γ point alone, a cutoff of 400 eV and the PAW files H, O, P_GW and Si_GW. The starting structure and the spin came from an earlier search over sites, shapes and spins, in r²SCAN and HSE06 in our DFT code. HSE06 relaxed it at that spin, aiming at forces under 0.05 eV/Å. Each method was then made self-consistent at that one structure and spin, from HSE06's orbitals. The contact term includes VASP's perturbative term for the core's polarisation at O, which VASP finds with a GGA's potential in every method. It leaves out the frozen core's polarisation at P and Si. The calculation is scalar-relativistic, with no spin–orbit coupling, and so has no g shift and no orbital term. It has no vibrations either. Nuclear spins, moments and abundances are from EasySpin's table, after Stone (IAEA INDC(NDS)-0658 and 0650).", "lab_check": "For nuclei other than transition-metal guests' own, the method passed its check against 73 measured couplings of 45 centres: HSE06's median error in a coupling's size was 7%, with 65 within 30%. DD-PBE0's was 7%, r²SCAN's 10% and PBEsol's 19%. HSE06's median error in 16 measured quadrupole couplings' sizes was 8%, and 58 of 71 centres had the point group of their source's model. Signs weren't checked, and many of the measured values were read from abstracts or from others' tables. Another 8 measured centres have no finished calculation.", "known_error": "In tests in HSE06 on a few centres, the largest coupling of the atom with the most spin changed by up to 7% in a cell twice as large (5 centres, in SiC, AlN, Si₃N₄ and HfO₂), by up to 3% with a higher cutoff and finer grids (9 centres), and by under 1% when relaxed further (10). In the first two of those tests, weaker couplings changed by up to 11% and 6%. All of those were at the Γ point. For five more centres in smaller cells of InGaZnO₄, In₂O₃ and ZnO, three of them at a mean-value point, the higher cutoff and finer grids changed none by over 4%. In narrower gaps the spin reaches further, and the errors are larger: for Se⁺ in Si, in PBEsol, 512 sites on a mesh changed the nearest Si's coupling by about 20%, and a weaker one by over a factor of two. Each PAW file was tested on a few small radicals or free ions, against all-electron X2C in PySCF in the same functional, with the coupling's operator by our own code. Each isotope below has VASP's error in a for the worst test with s-like spin, and for the worst with pure p or d spin, whose a comes from polarisation alone, where there was such a test. Those errors are percentages of the all-electron HSE06 value, and a positive one lies on the side away from zero. With p or d spin, much of r²SCAN's and PBEsol's difference from HSE06 in a is this error in the core's treatment, so b and the atoms' spins compare the functionals more fairly. The field gradients weren't tested in that way. Quadrupole couplings of B, Zn, Ga, Ge and In may be somewhat off. Searching 61 defects again, with three times the random moves, found a lower state at 7 of their 183 stable charges (4%).", "definitions": "Couplings are for H = S·A·I, with the state's whole spin S, and include the sign of the isotope's magnetic moment. The isotropic part a is the contact term. The axial part b is half of the dipolar principal value of largest size, so an axial tensor has a + 2b along its axis and a − b across it. At g = 2, 28.0 MHz splits a line by 1 mT. Vzz is the electric field gradient's principal value of largest size, and η is |Vxx − Vyy|/|Vzz|. In the methods other than HSE06, b and Vzz are from the principal values whose axes lie nearest to HSE06's. An atom's spin is the net spin, in electrons, of all the space that is nearer to it than to any other atom, so a vacancy's is shared among its neighbours. The parts by angular momentum are those within its PAW sphere, which misses much of a diffuse orbital and can take in some of a neighbour's. Places are in Å from the defect's middle. They and the axes are in the Cartesian frame of the primitive cell below. A small v is a vacancy.", "notes": ["In the search this charge was never the lowest, at any Fermi level in the gap, so it would be seen only out of equilibrium, as after light or irradiation."], "structure_in_HSE06": {"in_words": "One H lies between the sites, with 1 O at 0.96 Å. One P lies between the sites, with 3 O at 1.51 to 1.55 Å. A 4-fold site of Si is empty, 2.17 Å from the H and 1.11 Å from the P. Those two atoms are 3.22 Å apart.", "atoms_as_element_x_y_z_spin": ["H 1.22 1.07 0.77 0.00", "P -1.08 -0.71 -0.62 0.60", "O 1.39 0.13 0.61 0.00", "O 0.05 -1.55 -1.18 0.10", "O -1.24 -0.92 0.90 0.10", "O -0.86 0.79 -0.94 0.11", "Si 2.37 -0.60 1.68 0.00", "O 1.27 3.28 0.96 0.00"]}, "spin_on_all_atoms_by_element": {"HSE06": {"H": 0.0, "O": 0.39, "P": 0.6, "Si": 0.01}, "DD-PBE0": {"H": 0.0, "O": 0.38, "P": 0.61, "Si": 0.01}, "r²SCAN": {"H": 0.0, "O": 0.4, "P": 0.6, "Si": 0.01}, "PBEsol": {"H": 0.0, "O": 0.42, "P": 0.57, "Si": 0.01}}, "isotopes": {"³¹P": {"I": "1/2", "γ/2π_MHz/T": 17.251, "natural_abundance_percent": 100.0, "tests_on_radicals": {"with s-like spin": {"all_electron_a_in_HSE06_MHz": 1159, "VASP's_error_percent": {"HSE06": 2, "r²SCAN": -4, "PBEsol": 3}}, "with pure p spin": {"all_electron_a_in_HSE06_MHz": 131, "VASP's_error_percent": {"HSE06": 14, "r²SCAN": -21, "PBEsol": 31}}, "VASP's_error_in_b_in_HSE06_percent": -1}}, "¹H": {"I": "1/2", "γ/2π_MHz/T": 42.577, "natural_abundance_percent": 99.9885, "tests_on_radicals": {"with s-like spin": {"all_electron_a_in_HSE06_MHz": 1440, "VASP's_error_percent": {"HSE06": 0, "r²SCAN": 1, "PBEsol": 0}}}}, "¹⁷O": {"I": "5/2", "γ/2π_MHz/T": -5.774, "Q_barn": -0.0256, "natural_abundance_percent": 0.038, "tests_on_radicals": {"with s-like spin": {"all_electron_a_in_HSE06_MHz": -275, "VASP's_error_percent": {"HSE06": 3, "r²SCAN": 15, "PBEsol": 6}}, "with pure p spin": {"all_electron_a_in_HSE06_MHz": -58.8, "VASP's_error_percent": {"HSE06": 5, "r²SCAN": 69, "PBEsol": 19}}, "VASP's_error_in_b_in_HSE06_percent": 2}}, "²⁹Si": {"I": "1/2", "γ/2π_MHz/T": -8.465, "natural_abundance_percent": 4.6832, "tests_on_radicals": {"with s-like spin": {"all_electron_a_in_HSE06_MHz": -416, "VASP's_error_percent": {"HSE06": 1, "r²SCAN": -5, "PBEsol": 2}}, "with pure p spin": {"all_electron_a_in_HSE06_MHz": -145, "VASP's_error_percent": {"HSE06": 3, "r²SCAN": -15, "PBEsol": 8}}, "VASP's_error_in_b_in_HSE06_percent": -1}}}, "about_the_shells": "No symmetry was imposed on the runs. The approximate point group has those of the crystal's operations that keep the nearby atoms within 0.07 Å (0.2 Å in a flexible network, if its bonds match), and the main spins and their couplings within 15%, in HSE06 or on a mesh if one was run. Spins and tensors are averaged over it, since the supercell and its k-point often have less symmetry than the defect. Where they split like nuclei by more than that, the group found is too low. A shell is the nuclei of one element that lie about as far from the defect's middle and whose principal values match within about 5% of the largest, by symmetry or by chance. Its values are their mean, and its place, neighbours and axis are those of one of them. Only the defect's own atoms, those with the most spin and the most strongly coupled are given, and none that lies nearly as close to the defect's image in the next cell. The values are for one frozen structure, whose spin can be gathered on fewer atoms than ESR finds. A real centre that hops or tunnels between like distortions shows their average, and one on another of the host's sites may differ.", "approximate_point_group": "C1", "shells": [{"nucleus": "³¹P", "count": 1, "role": "the defect's own and the one with the most spin in HSE06", "place_Å": "-1.08 -0.71 -0.62", "neighbours": "3 O at 1.51 to 1.55 Å", "spin_on_each_atom": {"HSE06": 0.601, "DD-PBE0": 0.615, "r²SCAN": 0.596, "PBEsol": 0.567}, "spin_in_its_sphere_in_HSE06": {"s": 0.121, "p": 0.243, "d": 0.042}, "isotropic_a_MHz": {"HSE06": 2598, "DD-PBE0": 2666, "r²SCAN": 2653, "PBEsol": 2496}, "axial_b_MHz": {"HSE06": 187, "DD-PBE0": 197, "r²SCAN": 183, "PBEsol": 167}, "principal_values_in_HSE06_MHz": [2973, 2412, 2410], "axis_of_b_in_HSE06": "0.84 0.29 0.45"}, {"nucleus": "¹H", "count": 1, "role": "the defect's own", "place_Å": "1.22 1.07 0.77", "from_the_nearest_atom_with_the_most_spin_Å": 3.22, "neighbours": "1 O at 0.96 Å", "spin_on_each_atom": {"HSE06": 0.001, "DD-PBE0": 0.001, "r²SCAN": 0.001, "PBEsol": 0.001}, "isotropic_a_MHz": {"HSE06": -0.02, "DD-PBE0": -0.01, "r²SCAN": 0.01, "PBEsol": -0.04}, "axial_b_MHz": {"HSE06": 1.31, "DD-PBE0": 1.32, "r²SCAN": 1.31, "PBEsol": 1.3}, "principal_values_in_HSE06_MHz": [2.61, -1.52, -1.14], "axis_of_b_in_HSE06": "0.75 0.47 0.47"}, {"nucleus": "¹⁷O", "count": 1, "place_Å": "0.05 -1.55 -1.18", "from_the_nearest_atom_with_the_most_spin_Å": 1.51, "neighbours": "1 P at 1.51 Å and 1 Si at 1.65 Å", "spin_on_each_atom": {"HSE06": 0.101, "DD-PBE0": 0.098, "r²SCAN": 0.102, "PBEsol": 0.105}, "spin_in_its_sphere_in_HSE06": {"s": 0.007, "p": 0.082}, "isotropic_a_MHz": {"HSE06": -58.7, "DD-PBE0": -61.6, "r²SCAN": -63.1, "PBEsol": -54.9}, "core's_part_of_a_in_HSE06_MHz": 14.0, "axial_b_MHz": {"HSE06": -18.6, "DD-PBE0": -18.5, "r²SCAN": -19.0, "PBEsol": -18.4}, "principal_values_in_HSE06_MHz": [-95.9, -40.8, -39.2], "axis_of_b_in_HSE06": "0.97 0.01 0.23", "quadrupole_coupling_eQVzz/h_MHz": {"HSE06": -7.44, "DD-PBE0": -7.6, "r²SCAN": -7.21, "PBEsol": -7.02}, "η_in_HSE06": 0.16}, {"nucleus": "¹⁷O", "count": 1, "place_Å": "-1.24 -0.92 0.90", "from_the_nearest_atom_with_the_most_spin_Å": 1.55, "neighbours": "1 P at 1.55 Å and 1 Si at 1.68 Å", "spin_on_each_atom": {"HSE06": 0.105, "DD-PBE0": 0.103, "r²SCAN": 0.104, "PBEsol": 0.108}, "spin_in_its_sphere_in_HSE06": {"s": 0.003, "p": 0.089}, "isotropic_a_MHz": {"HSE06": -23.7, "DD-PBE0": -26.4, "r²SCAN": -28.9, "PBEsol": -21.0}, "core's_part_of_a_in_HSE06_MHz": 15.9, "axial_b_MHz": {"HSE06": -20.1, "DD-PBE0": -20.1, "r²SCAN": -20.2, "PBEsol": -19.5}, "principal_values_in_HSE06_MHz": [-63.9, -4.1, -3.12], "axis_of_b_in_HSE06": "0.49 0.19 0.85", "quadrupole_coupling_eQVzz/h_MHz": {"HSE06": -6.54, "DD-PBE0": -6.69, "r²SCAN": -6.38, "PBEsol": -6.17}, "η_in_HSE06": 0.45}, {"nucleus": "¹⁷O", "count": 1, "place_Å": "-0.86 0.79 -0.94", "from_the_nearest_atom_with_the_most_spin_Å": 1.55, "neighbours": "1 P at 1.55 Å and 1 Si at 1.69 Å", "spin_on_each_atom": {"HSE06": 0.106, "DD-PBE0": 0.104, "r²SCAN": 0.105, "PBEsol": 0.108}, "spin_in_its_sphere_in_HSE06": {"s": 0.003, "p": 0.09}, "isotropic_a_MHz": {"HSE06": -21.2, "DD-PBE0": -23.8, "r²SCAN": -26.7, "PBEsol": -18.9}, "core's_part_of_a_in_HSE06_MHz": 16.2, "axial_b_MHz": {"HSE06": -20.4, "DD-PBE0": -20.5, "r²SCAN": -20.4, "PBEsol": -19.7}, "principal_values_in_HSE06_MHz": [-62.1, -1.37, -0.26], "axis_of_b_in_HSE06": "0.63 0.76 0.15", "quadrupole_coupling_eQVzz/h_MHz": {"HSE06": -6.59, "DD-PBE0": -6.74, "r²SCAN": -6.4, "PBEsol": -6.23}, "η_in_HSE06": 0.5}, {"nucleus": "¹⁷O", "count": 1, "place_Å": "-3.10 -3.21 -0.80", "from_the_nearest_atom_with_the_most_spin_Å": 3.22, "neighbours": "2 Si at 1.62 Å", "spin_on_each_atom": {"HSE06": 0.017, "DD-PBE0": 0.016, "r²SCAN": 0.018, "PBEsol": 0.02}, "spin_in_its_sphere_in_HSE06": {"s": 0.001, "p": 0.007}, "isotropic_a_MHz": {"HSE06": -8.12, "DD-PBE0": -8.11, "r²SCAN": -9.78, "PBEsol": -8.37}, "core's_part_of_a_in_HSE06_MHz": 1.14, "axial_b_MHz": {"HSE06": -1.84, "DD-PBE0": -1.75, "r²SCAN": -2.08, "PBEsol": -2.09}, "principal_values_in_HSE06_MHz": [-11.8, -6.3, -6.26], "axis_of_b_in_HSE06": "0.59 0.80 0.07", "quadrupole_coupling_eQVzz/h_MHz": {"HSE06": -5.27, "DD-PBE0": -5.36, "r²SCAN": -5.01, "PBEsol": -4.98}, "η_in_HSE06": 0.31}, {"nucleus": "¹⁷O", "count": 1, "place_Å": "-3.63 -0.09 0.50", "from_the_nearest_atom_with_the_most_spin_Å": 2.85, "neighbours": "2 Si at 1.61 to 1.63 Å", "spin_on_each_atom": {"HSE06": 0.017, "DD-PBE0": 0.017, "r²SCAN": 0.018, "PBEsol": 0.02}, "spin_in_its_sphere_in_HSE06": {"s": 0.001, "p": 0.008}, "isotropic_a_MHz": {"HSE06": -5.2, "DD-PBE0": -5.25, "r²SCAN": -6.4, "PBEsol": -5.3}, "core's_part_of_a_in_HSE06_MHz": 1.29, "axial_b_MHz": {"HSE06": -2.05, "DD-PBE0": -1.98, "r²SCAN": -2.32, "PBEsol": -2.26}, "principal_values_in_HSE06_MHz": [-9.3, -3.19, -3.12], "axis_of_b_in_HSE06": "-0.62 0.22 0.76", "quadrupole_coupling_eQVzz/h_MHz": {"HSE06": -5.17, "DD-PBE0": -5.26, "r²SCAN": -4.93, "PBEsol": -4.88}, "η_in_HSE06": 0.28}, {"nucleus": "²⁹Si", "count": 1, "place_Å": "-2.70 -0.63 1.70", "from_the_nearest_atom_with_the_most_spin_Å": 2.83, "neighbours": "4 O at 1.59 to 1.68 Å", "spin_on_each_atom": {"HSE06": 0.001, "DD-PBE0": 0.0, "r²SCAN": 0.001, "PBEsol": 0.002}, "spin_in_its_sphere_in_HSE06": {"d": 0.001}, "isotropic_a_MHz": {"HSE06": 3.04, "DD-PBE0": 3.39, "r²SCAN": 3.25, "PBEsol": 2.75}, "axial_b_MHz": {"HSE06": -0.72, "DD-PBE0": -0.7, "r²SCAN": -0.74, "PBEsol": -0.74}, "principal_values_in_HSE06_MHz": [3.88, 3.65, 1.61], "axis_of_b_in_HSE06": "-0.30 0.15 0.94"}], "agreement_between_methods": {"about": "Each is against HSE06. The overlap is 1 − Σ|s − s′|/Σ(|s| + |s′|) over all atoms, and is 1 where their spins are the same. The counts and the mean are over the shells above that have a principal value of 5 MHz or more in HSE06, and the mean is of the changes' sizes, in the principal value whose axis lies nearest to that of HSE06's largest.", "DD-PBE0": {"overlap_of_the_atoms'_spins": 0.99, "shells_with_the_same_sign_of_a": "6 of 6", "same_strongest_shell": true, "mean_change_in_the_largest_principal_value_percent": 3}, "r²SCAN": {"overlap_of_the_atoms'_spins": 0.99, "shells_with_the_same_sign_of_a": "6 of 6", "same_strongest_shell": true, "mean_change_in_the_largest_principal_value_percent": 10}, "PBEsol": {"overlap_of_the_atoms'_spins": 0.97, "shells_with_the_same_sign_of_a": "6 of 6", "same_strongest_shell": true, "mean_change_in_the_largest_principal_value_percent": 6}}, "host_crystal": {"space_group": "P3_221", "primitive_cell_Å": ["4.9192 0.0000 0.0000", "-2.4596 4.2602 0.0000", "0.0000 0.0000 5.4160"], "supercell_matrix": [[-2, 1, 0], [-2, -3, 0], [2, 1, 2]], "nearest_image_Å": 13}, "run_times": ["a rough start in PBEsol or PBEsol+U, an HSE06 relaxation, and the couplings in HSE06 and then in the three other methods, in VASP (145 atoms): 4,477 s on 16 vCPUs (AMD EPYC)."]}